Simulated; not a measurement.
{"formula": "BaO", "space_group": "P6_3/mmc", "property": "lattice thermal conductivity", "of": {"temperature_K": 600}, "method": {"name": "the phonons' Boltzmann equation with three-phonon, four-phonon and isotope scattering, and wave-like tunnelling between branches, on forces from r²SCAN+rVV10", "program": "The DFT code, phono3py 4.13 and FourPhonon 1.3, with our own scripts for the force constants", "known_error": "In our tests near 300 K, some in PBEsol, crystals that were too anharmonic for this method or had imaginary modes came out at 0.3 to 4 times the measured value."}, "notes": ["Wavevectors q are in the reciprocal axes of the conventional cell.", "The remaining notes are on the crystal's structure and ground state.", "The gap in r²SCAN+rVV10 is typically 20 to 30% too narrow, by our tests."], "caution": "Some of these results are doubtful; see the notes after them.", "structure": {"cell": {"a": 4.519, "c": 5.552}, "sites": [["Ba", "2c", "1/3", "2/3", 0.25], ["O", "2d", "1/3", "2/3", 0.75]], "relaxed_in": "r²SCAN+rVV10", "starting_structure": "a calculated one from the Materials Project"}, "values": {"conductivity_W_per_m_K": null}, "ground_state": {"method": "r²SCAN+rVV10", "program": "dft", "energy_above_hull_meV_per_atom": 69, "magnetic_order": "none"}, "notes_on_the_results": {"notes": ["The conductivity isn't settled, since at 600 K the calculated widths of its phonons are on average 12.9% of their frequencies, and we trust this perturbation theory only up to 8%. The fitted force constants give no imaginary phonon.", "The solution itself came to 3.25 W/(m K), as a mean over directions. That and the figures below may be far off, and count as no values. In our tests, crystals that were too anharmonic mostly came out at 0.4 to 0.9 times their measured conductivities, but CuI at 4 times. The force constants were fitted to the forces in 84 randomly displaced supercells, with Born charges found by perturbation theory with r²SCAN.", "By direction, the solution came to 2.77 W/(m K) in the plane of a and b, and 4.21 along c.", "The heat capacity is 1.65 MJ/(m³ K). In displacements as large as classical thermal motion's, the cubic forces are 28% of the harmonic ones. The strongest bonds set that figure, which says little of a loosely held atom. Over all the modes, most of which carry little heat, the phonons' widths are on average 12.9% of their frequencies. Four-phonon collisions make 16% of the scattering of those that carry the heat.", "Half of the heat is carried by phonons below 45 cm⁻¹, and nine tenths below 119, in a spectrum that reaches 429. Half is carried by free paths of over 15 nm, in modes that hold 3.1% of the heat capacity. Half is carried by phonons that are faster than 2.2 km/s, and half by those that live longer than 5.2 ps. These medians follow whichever modes still carry the heat, so more scattering can raise them.", "By frequency, in steps of 25 cm⁻¹ from zero, the shares of the heat are 24, 32, 17, 12, 6, 2, 0, 1 and 1%, with 5% above 225. By branch, counted from the lowest at each wavevector, the first 6 carry 34, 24, 20, 8, 5 and 1%, and the other 6 together 7%.", "These are the 8 modes with the largest shares of the heat on this mesh of 3,757 wavevectors, each with its number of equivalent wavevectors, its frequency, speed and lifetime, and their joint share: branch 2 at q = (1/17, 0, 0), ×6, 11 cm⁻¹, 2.2 km/s, 360 ps, 7.0%; branch 3 at q = (1/17, 0, 0), ×6, 19 cm⁻¹, 3.8 km/s, 50 ps, 3.0%; branch 3 at q = (1/17, 0, 1/13), ×12, 29 cm⁻¹, 4.3 km/s, 21 ps, 2.7%; branch 2 at q = (1/17, 1/17, 0), ×6, 19 cm⁻¹, 2.2 km/s, 140 ps, 2.0%; branch 2 at q = (0, 0, 1/13), ×2, 10 cm⁻¹, 2.2 km/s, 210 ps, 1.4%; branch 1 at q = (0, 0, 1/13), ×2, 10 cm⁻¹, 2.2 km/s, 210 ps, 1.4%; branch 1 at q = (1/17, 0, 1/13), ×12, 11 cm⁻¹, 2.1 km/s, 41 ps, 1.3%; branch 2 at q = (2/17, 0, 0), ×6, 22 cm⁻¹, 2.2 km/s, 100 ps, 1.3%. The modes nearest Γ also stand for the longer waves that the mesh misses, so their shares, and those of the lowest frequencies, depend on the mesh. The four-phonon rates are sampled at random, so the lifetime and share of a mode that is scattered mostly that way can be far off.", "It would be 25% higher without four-phonon scattering, the same with one isotope of each element, and 8% lower by relaxation times, which treat every collision as resisting the flow. Tunnelling between modes gives 6% of it, or 0.20 W/(m K), which is left out of the shares of the heat above. Our own correction for the longest sound waves, which phono3py's mesh samples poorly, gives 7% of the conductivity. In grains of 100 nm, whose walls scatter every phonon, it is 2.47 W/(m K), or 76% as much. That includes 0.20 W/(m K) of tunnelling, which was calculated again with the walls' scattering added to the modes' widths. Of the heat in those grains, tunnelling aside, half is carried below 56 cm⁻¹ and nine tenths below 146, and the lowest three branches carry 72%. With tunnelling, the conductivity within such a grain is 2.01 W/(m K) along a, 2.01 along b and 3.40 along c. Tunnelling isn't calculated again for the mean values without four-phonon scattering and with one isotope of each element, but is held at 0.20 W/(m K).", "By the fitted force constants, the lowest optical mode at Γ is 76 cm⁻¹, moving the atoms mostly perpendicular to c, with 90% of its kinetic energy on Ba; and the lowest mode of the waves that double the cell, at M, is 28 cm⁻¹, moving the atoms mostly perpendicular to c, with 87% of its kinetic energy on Ba and 13% on O. Under 40 cm⁻¹ the fit can be off by tens of cm⁻¹, and can hide a weak instability. A mode can be low because its atoms are heavy, so these shares needn't show which atom is held most loosely.", "At 600 K its phonons are strongly damped. Heat then also shifts their frequencies, which is left out, and can change the value by a third or more.", "A separate calculation of its harmonic spectrum, by frozen waves, found no imaginary mode at its own wavevectors.", "The remaining notes are on the crystal's structure and ground state.", "The crystal's relaxation began in space group P6_3mc with 4 atoms in the primitive cell, and ended within 0.03 Å of the higher symmetry of space group P6_3/mmc.", "The crystal lies 69 meV per atom above another structure of this formula, a measured one (COD 9008599) in space group Fm-3m."]}, "run_times": {"this_property": ["Drawing of randomly displaced supercells: 1 s on 4 vCPUs (Intel Xeon).", "r²SCAN+rVV10 single point, 72 runs: from 6 s (16 atoms, 2×2×2 k-mesh) to 16 s (28 atoms, 2×2×2 k-mesh) on 4 vCPUs (AMD EPYC), summing to 13 min.", "r²SCAN+rVV10 single point, 16 runs (32 atoms): from 6 s (2×2×2 k-mesh) to 10 s (12 k-points) on 16 vCPUs (AMD EPYC), summing to 2.1 min.", "r²SCAN DFPT permittivity and Born charges with their ground state (4 atoms, 180 k-points, further k-points of its own for the field's response): 15 s on 4 vCPUs (AMD EPYC).", "phono3py and FourPhonon, phonon Boltzmann transport with three-phonon scattering and randomly sampled four-phonon processes, after a fit of force constants to given forces (4 atoms, 3,757 three-phonon q-points): 3.4 min on 16 vCPUs (AMD EPYC).", "Together these used 2.4 vCPU-hours."]}}